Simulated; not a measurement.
{"material": "amorphous SiO₂/largely crystalline HfO₂ with an oxide layer of 50% Gd and 50% Sm, at 3.6×10¹⁴ cations/cm²", "family": "thinner and thicker dipole layers between amorphous silica and largely crystalline hafnia", "design": {"dopant": "Sm", "codopant": "Gd", "share": 50, "cations": 4}, "added_cations_1e14_per_cm2": {"Gd": 1.81, "Sm": 1.81}, "method": "Learned potentials made this structure. NEP89 quenched the two films, and PET-MAD relaxed them, and then, with every mass set to 25 u, melted the middle of the stack at 5000 K, held it at 3200 K for 4.5 ps, cooled it to 1400 K in 9 ps and then to 100 K, and relaxed it. r²SCAN in VASP at 420 eV (PAW, Γ point, dipole correction) then relaxed it for up to 12 steps, towards 0.12 eV/Å. Atoms tagged 0 stayed where the potentials put them, and those tagged 2 moved as one body. A threshold shift is the vacuum step of a blank, which is the same stack with a layer of HfO₂, less this stack's. The learned potential is poor for open 4f shells, so it melted Y in place of Gd, and only the DFT relaxation tells the two apart. There Gd is trivalent, with its 4f electrons held in the core, so their levels are left out of the gap. The learned potential is poor for open 4f shells, so it melted Y in place of Sm, and only the DFT relaxation tells the two apart. There Sm is trivalent, with its 4f electrons held in the core, so their levels are left out of the gap. Our DFT code has no PAW file of Eu, Gd or Yb with 4f in the core, so VASP calculated these cells. The undoped ones are our DFT code's. The blank's layer has as many cations as this one. What HSE06 adds to the blank is taken from a blank with eight. No cell was tested for whether bonds still join the silica to the hafnia.", "check_against_measurements": "At this dose the method failed its check. With La, Al and Y, mean shifts from the blank were 0.165 V off, where predicting no shift gives 0.166, though the three came out in the measured order. From the stack with no layer, which wasn't the check's zero, they were 0.05 V off. The measured values were interpolated or scaled from other doses, and the other elements and quantities are unchecked at this one. Measured with Gd alone, in other stacks: about −0.35 V from a cap of unknown dose, though +0.11 V without the gate's silicon overlayer (Caraveo-Frescas et al., Applied Physics Letters, 2012). No measured shift was compared for Sm.", "limits": "There is no silicon channel, gate metal or fixed charge, and the layer was put at the interface by hand. The potentials have no explicit long-range electrostatics. PET-MAD's energies favour large dipoles more than r²SCAN's do, so it probably exaggerates differences between layers. The slab's free faces can set its gap. The melt's height is fixed by an assumed volume for each oxide, which the added thickness mostly repeats.", "note": "This is one small glass. Its step scatters from glass to glass by 0.6 to 1.2 V, depending on the layer, so only the mean of many is a prediction. A state's shares are of its weight inside VASP's PAW spheres, and another division would give other shares.", "caution": "Some of these results are doubtful; see the notes after them.", "zero_of_the_shifts": "The blank only adds HfO₂ to HfO₂, which should shift nothing, yet its vacuum step lies 0.21 ± 0.05 V from that of the stack with no layer, for an unknown cause. So the zero of these shifts is unsure by about that much, and those from the blank were mostly more negative than the measured ones.", "threshold_shift_of_all_cells_V": {"mean": -0.301, "standard_error": 0.076, "cells": 128, "mean_from_the_stack_with_no_layer": -0.088}, "r2SCAN": {"vacuum_step_hafnia_less_silica_eV": -1.195, "slab_gap_eV": 4.207, "highest_filled_state_shares": {"O": 0.95, "Si": 0.01, "Hf": 0.03, "Gd": 0.0, "Sm": 0.01}, "lowest_empty_state_shares": {"O": 0.14, "Si": 0.0, "Hf": 0.86, "Gd": 0.0, "Sm": 0.0}, "threshold_shift_V": 0.007, "largest_force_left_eV_per_angstrom": 0.083, "dopants": {"Gd": {"effective_coordination_number": 5.12, "oxygen_bond_angstrom": 2.317, "share_of_its_oxygens_on_Si": 0.58, "share_of_its_oxygens_on_Hf": 0.58}, "Sm": {"effective_coordination_number": 5.37, "oxygen_bond_angstrom": 2.339, "share_of_its_oxygens_on_Si": 0.73, "share_of_its_oxygens_on_Hf": 0.45}}, "Si_O_Si_bridges": 41, "oxygens_on_one_Si": 14, "O_O_bonds": 0}, "structure_from_the_learned_potentials": {"cell_angstrom": [10.5, 10.5, 28.0], "elements": "O O O O O O Si O O O O O Si Si O O Si O O Si O O Si Si O O O Si O Si Si O O O O O Si O O O Si O O Si Si Si O Si Si Si Si Si O O Si Si O O O O O Si O O Si O O O O O O O Hf O Hf Hf O Hf Hf Hf O Hf O O O O O O O Hf Hf O Hf Hf O O O O Hf O O O Hf O O O O Hf O O O O O Hf O O O Hf Hf Hf O Hf O O O Hf Hf O O O O O O O O O O Hf Hf O O O Hf O Gd O O Sm O Sm O O Gd O", "tags": "1101110100001111010000111111010101100110101000101111100111111001100000012111212122221221212121112122112121121112211121111222212211221222212111221111111111", "positions_angstrom": [[8.178, 2.545, 14.156], [3.86, 2.64, 14.805], [5.738, 10.232, 6.349], [8.733, 7.876, 14.569], [5.465, 7.859, 15.046], [4.904, 2.064, 10.039], [6.43, 6.566, 7.577], [2.042, 5.824, 11.612], [1.25, 0.537, 7.462], [0.655, 1.933, 5.342], [3.642, 8.702, 6.787], [6.142, 5.999, 9.099], [8.368, 2.729, 12.525], [5.23, 6.945, 10.055], [10.044, 1.371, 9.149], [6.449, 0.24, 10.803], [0.728, 7.141, 7.978], [2.268, 1.902, 9.47], [9.621, 7.134, 5.432], [8.644, 1.46, 8.316], [10.139, 5.967, 7.736], [3.02, 0.403, 5.669], [8.072, 9.306, 14.2], [2.668, 3.615, 14.087], [9.486, 10.021, 13.563], [9.164, 4.1, 12.385], [10.428, 7.218, 12.238], [3.512, 5.74, 12.248], [0.461, 9.756, 5.236], [7.048, 9.364, 11.366], [0.999, 1.764, 8.499], [4.013, 6.774, 13.438], [2.16, 6.698, 7.326], [0.769, 7.167, 9.597], [6.875, 2.671, 11.805], [4.944, 6.432, 6.863], [1.363, 0.512, 5.846], [7.559, 2.238, 9.3], [9.169, 1.465, 11.891], [7.773, 0.113, 8.09], [3.659, 1.063, 9.687], [8.379, 9.39, 5.92], [4.66, 5.927, 11.143], [7.14, 9.61, 6.977], [4.124, 10.233, 6.727], [3.674, 7.267, 7.498], [2.422, 9.468, 13.503], [10.28, 2.947, 6.326], [1.14, 7.126, 11.179], [9.684, 10.45, 11.971], [2.243, 9.753, 11.901], [6.468, 1.832, 10.454], [1.398, 2.828, 13.544], [0.056, 8.493, 7.383], [9.87, 8.713, 5.93], [3.396, 1.224, 15.523], [0.745, 10.363, 11.626], [2.277, 8.29, 11.249], [3.612, 4.295, 12.956], [10.198, 1.852, 16.982], [3.203, 4.599, 17.65], [9.252, 5.818, 6.379], [8.962, 2.128, 6.865], [6.18, 8.126, 10.726], [5.402, 6.404, 14.334], [9.746, 4.379, 5.736], [3.961, 7.389, 9.093], [6.796, 8.162, 7.64], [7.65, 5.815, 6.785], [4.055, 0.388, 8.22], [0.745, 3.134, 7.642], [3.334, 0.116, 11.003], [5.188, 6.701, 21.233], [8.614, 4.246, 18.738], [3.615, 8.642, 15.06], [8.714, 5.691, 17.243], [5.187, 2.817, 22.707], [6.79, 8.27, 18.676], [3.437, 4.113, 22.337], [1.539, 0.474, 17.453], [1.688, 2.817, 22.709], [6.939, 9.364, 22.334], [10.438, 0.334, 20.948], [6.938, 2.863, 20.752], [5.192, 9.353, 18.415], [5.19, 8.069, 22.704], [5.187, 0.009, 22.759], [1.927, 4.56, 15.222], [3.436, 2.862, 20.752], [1.822, 5.946, 16.796], [3.438, 9.363, 22.334], [8.413, 9.478, 18.456], [6.935, 4.113, 22.337], [10.262, 3.071, 18.664], [3.668, 7.063, 17.025], [5.294, 4.195, 18.884], [3.438, 0.335, 20.945], [7.055, 1.851, 16.894], [8.686, 6.699, 21.235], [10.441, 8.114, 20.748], [1.93, 7.328, 15.227], [1.782, 0.968, 15.456], [10.438, 9.361, 22.336], [1.64, 1.999, 18.988], [3.439, 5.586, 20.948], [0.32, 4.528, 17.428], [5.259, 1.742, 19.163], [1.687, 6.699, 21.232], [6.657, 5.794, 13.549], [10.424, 9.768, 16.918], [6.968, 6.862, 17.249], [8.688, 8.068, 22.705], [8.687, 0.01, 22.764], [6.916, 2.977, 18.598], [5.017, 5.217, 15.409], [2.767, 9.403, 16.804], [10.439, 2.861, 20.755], [8.557, 0.497, 17.164], [10.432, 8.282, 18.579], [3.658, 2.909, 18.674], [8.666, 1.675, 19.064], [5.189, 1.45, 21.234], [3.439, 8.112, 20.75], [1.687, 5.259, 22.76], [5.187, 5.259, 22.761], [5.166, 5.646, 17.475], [1.688, 1.449, 21.236], [8.689, 2.818, 22.709], [1.61, 9.598, 18.979], [6.889, 4.377, 16.945], [8.684, 5.259, 22.763], [6.936, 5.585, 20.947], [1.643, 6.984, 18.869], [6.941, 8.114, 20.749], [1.687, 8.068, 22.703], [6.94, 0.337, 20.946], [1.689, 0.008, 22.762], [3.414, 8.421, 18.562], [10.437, 4.113, 22.338], [3.457, 1.563, 17.154], [5.132, 6.908, 19.152], [8.843, 6.958, 19.078], [8.69, 1.45, 21.238], [10.435, 5.585, 20.949], [6.368, 3.3, 15.152], [6.965, 9.28, 13.006], [4.361, 0.056, 15.042], [8.821, 6.01, 13.302], [7.801, 10.129, 15.538], [10.43, 3.243, 15.058], [10.362, 7.087, 16.897], [9.15, 5.056, 15.323], [0.321, 8.632, 14.982], [8.678, 9.462, 11.11]]}, "structure_after_r2SCAN": {"cell_angstrom": [10.5, 10.5, 28.0], "elements": "O O O O O O Si O O O O O Si Si O O Si O O Si O O Si Si O O O Si O Si Si O O O O O Si O O O Si O O Si Si Si O Si Si Si Si Si O O Si Si O O O O O Si O O Si O O O O O O O Hf O Hf Hf O Hf Hf Hf O Hf O O O O O O O Hf Hf O Hf Hf O O O O Hf O O O Hf O O O O Hf O O O O O Hf O O O Hf Hf Hf O Hf O O O Hf Hf O O O O O O O O O O Hf Hf O O O Hf O Gd O O Sm O Sm O O Gd O", "tags": "1101110100001111010000111111010101100110101000101111100111111001100000012111212122221221212121112122112121121112211121111222212211221222212111221111111111", "positions_angstrom": [[8.192, 2.467, 13.982], [3.908, 2.593, 14.605], [5.738, 10.232, 6.349], [8.672, 7.905, 14.429], [5.504, 7.877, 14.881], [4.885, 2.132, 9.977], [6.43, 6.566, 7.577], [2.036, 5.841, 11.557], [1.25, 0.537, 7.462], [0.655, 1.933, 5.342], [3.642, 8.702, 6.787], [6.142, 5.999, 9.099], [8.387, 2.692, 12.369], [5.229, 6.96, 10.027], [10.043, 1.36, 9.139], [6.436, 0.286, 10.685], [0.728, 7.141, 7.978], [2.27, 1.931, 9.446], [9.621, 7.134, 5.432], [8.644, 1.46, 8.316], [10.139, 5.967, 7.736], [3.02, 0.403, 5.669], [8.016, 9.335, 14.074], [2.733, 3.581, 13.888], [9.421, 10.054, 13.408], [9.27, 4.017, 12.272], [10.549, 7.383, 12.256], [3.515, 5.752, 12.163], [0.461, 9.756, 5.236], [7.014, 9.406, 11.251], [0.999, 1.764, 8.499], [3.987, 6.822, 13.328], [2.16, 6.698, 7.326], [0.75, 7.189, 9.592], [6.872, 2.725, 11.704], [4.944, 6.432, 6.863], [1.363, 0.512, 5.846], [7.544, 2.29, 9.223], [9.122, 1.424, 11.682], [7.773, 0.113, 8.09], [3.66, 1.102, 9.659], [8.379, 9.39, 5.92], [4.675, 5.927, 11.089], [7.14, 9.61, 6.977], [4.124, 10.233, 6.727], [3.674, 7.267, 7.498], [2.34, 9.46, 13.408], [10.28, 2.947, 6.326], [1.203, 7.188, 11.144], [9.655, 10.417, 11.812], [2.234, 9.779, 11.812], [6.445, 1.884, 10.364], [1.504, 2.814, 13.239], [0.056, 8.493, 7.383], [9.87, 8.713, 5.93], [3.387, 1.191, 15.318], [0.718, 10.321, 11.473], [2.366, 8.322, 11.147], [3.71, 4.306, 12.826], [10.191, 1.852, 16.785], [3.202, 4.642, 17.424], [9.252, 5.818, 6.379], [8.962, 2.128, 6.865], [6.15, 8.165, 10.647], [5.407, 6.431, 14.17], [9.746, 4.379, 5.736], [3.961, 7.389, 9.093], [6.796, 8.162, 7.64], [7.65, 5.815, 6.785], [4.055, 0.388, 8.22], [0.745, 3.134, 7.642], [3.339, 0.173, 10.979], [5.165, 6.771, 20.962], [8.614, 4.288, 18.478], [3.613, 8.576, 14.911], [8.688, 5.735, 17.011], [5.164, 2.887, 22.435], [6.749, 8.323, 18.413], [3.414, 4.183, 22.065], [1.49, 0.51, 17.23], [1.665, 2.887, 22.437], [6.916, 9.434, 22.062], [10.415, 0.404, 20.676], [6.914, 2.933, 20.48], [5.146, 9.38, 18.116], [5.167, 8.139, 22.433], [5.164, 0.079, 22.487], [1.98, 4.521, 15.012], [3.412, 2.932, 20.48], [1.813, 5.937, 16.569], [3.414, 9.433, 22.062], [8.375, 9.52, 18.251], [6.912, 4.183, 22.065], [10.248, 3.113, 18.414], [3.666, 7.116, 16.777], [5.268, 4.231, 18.64], [3.414, 0.405, 20.673], [7.064, 1.91, 16.675], [8.662, 6.769, 20.963], [10.418, 8.184, 20.476], [1.93, 7.258, 15.013], [1.755, 1.034, 15.24], [10.415, 9.431, 22.064], [1.619, 2.052, 18.743], [3.416, 5.656, 20.676], [0.33, 4.548, 17.184], [5.244, 1.798, 18.905], [1.664, 6.769, 20.96], [6.604, 5.796, 13.324], [10.377, 9.804, 16.712], [6.956, 6.898, 17.026], [8.665, 8.138, 22.434], [8.664, 0.08, 22.492], [6.9, 3.04, 18.354], [5.01, 5.244, 15.226], [2.658, 9.399, 16.562], [10.415, 2.931, 20.483], [8.545, 0.534, 16.978], [10.405, 8.318, 18.321], [3.642, 2.941, 18.425], [8.645, 1.732, 18.827], [5.166, 1.52, 20.962], [3.416, 8.182, 20.478], [1.664, 5.329, 22.488], [5.164, 5.329, 22.489], [5.157, 5.686, 17.259], [1.664, 1.519, 20.964], [8.666, 2.888, 22.438], [1.578, 9.656, 18.751], [6.87, 4.431, 16.738], [8.661, 5.329, 22.491], [6.913, 5.655, 20.675], [1.64, 7.038, 18.626], [6.918, 8.184, 20.477], [1.664, 8.137, 22.432], [6.917, 0.407, 20.675], [1.665, 0.078, 22.49], [3.371, 8.467, 18.315], [10.413, 4.183, 22.067], [3.43, 1.553, 16.942], [5.114, 6.963, 18.903], [8.829, 7.007, 18.824], [8.666, 1.52, 20.966], [10.412, 5.655, 20.677], [6.36, 3.294, 14.932], [6.911, 9.346, 12.882], [4.32, -0.007, 14.848], [8.799, 6.037, 13.062], [7.735, 10.167, 15.397], [10.452, 3.184, 14.774], [10.356, 7.107, 16.673], [9.113, 5.078, 15.109], [0.337, 8.626, 14.724], [8.643, 9.416, 10.972]]}, "notes_on_the_results": {"known_limit": "Where our DFT code holds a lanthanide's 4f shell in the core, it uses pslibrary's PAW files with an added f projector. That projector was set by agreement with VASP, so a repeat in VASP isn't wholly independent. "}, "run_times": ["melt and quench of 2 cells with the learned potential PET-MAD, 64 runs (154 atoms): 2,703 to 4,880 s each on 4 vCPUs (AMD EPYC).", "r²SCAN relaxation in VASP, 128 runs (154 atoms): 825 to 3,685 s each on 16 vCPUs (AMD EPYC, Intel Xeon).", "HSE06 single point in VASP, 4 runs (154 atoms): 1,452 to 1,565 s each on 16 vCPUs (AMD EPYC)."]}